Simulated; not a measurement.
{"material": "amorphous SiO₂/largely crystalline HfO₂ with an oxide layer of 50% Lu and 50% Tl", "family": "dipole layers between amorphous silica and largely crystalline hafnia", "design": {"dopant": "Tl", "codopant": "Lu", "share": 50}, "added_cations_1e14_per_cm2": {"Lu": 3.63, "Tl": 3.63}, "method": "Learned potentials made this structure. NEP89 quenched the two films, and PET-MAD relaxed them, and then, with every mass set to 25 u, melted the middle of the stack at 5000 K, held it at 3200 K for 4.5 ps, cooled it to 1400 K in 9 ps and then to 100 K, and relaxed it. r²SCAN at 500 eV (PAW, Γ point, dipole correction) then relaxed it for up to 12 steps, towards 0.12 eV/Å. Atoms tagged 0 stayed where the potentials put them, and those tagged 2 moved as one body. The undoped stacks' and crystalline oxides' values were calculated beforehand in the DFT code, with the same PAW files. A threshold shift is the vacuum step of a blank, which is the same stack with a layer of HfO₂, less this stack's.", "check_against_measurements": "This method missed its check: for six elements, differences between mean shifts were 0.32 V off, where 0.25 was allowed and predicting no change gives 0.44. That supports a large change's direction, and not its size. The other quantities are unchecked. No measured shift was compared for Lu. No measured shift was compared for Tl.", "limits": "There is no silicon channel, gate metal or fixed charge, and the layer was put at the interface by hand. The potentials have no explicit long-range electrostatics. PET-MAD's energies favour large dipoles more than r²SCAN's do, so it probably exaggerates differences between layers. The slab's free faces can set its gap. The melt's height is fixed by an assumed volume for each oxide, which the added thickness mostly repeats.", "note": "This is one small glass. Its step scatters from glass to glass by 0.6 to 1.2 V, depending on the layer, so only the mean of many is a prediction. A state's shares are as the DFT code divides it among the atoms, and another division would give other shares.", "zero_of_the_shifts": "The blank only adds HfO₂ to HfO₂, which should shift nothing, yet its vacuum step lies 0.26 ± 0.05 V from that of the stack with no layer, for an unknown cause. So the zero of these shifts is unsure by about that much, and those from the blank were mostly more negative than the measured ones.", "threshold_shift_of_all_cells_V": {"mean": -0.734, "standard_error": 0.084, "cells": 125, "mean_from_the_stack_with_no_layer": -0.454}, "r2SCAN": {"vacuum_step_hafnia_less_silica_eV": -0.154, "slab_gap_eV": 3.726, "highest_filled_state_shares": {"Si": 0.0, "O": 0.67, "Hf": 0.02, "Tl": 0.25, "Lu": 0.06}, "lowest_empty_state_shares": {"Si": 0.01, "O": 0.39, "Hf": 0.05, "Tl": 0.43, "Lu": 0.12}, "threshold_shift_V": -1.374, "largest_force_left_eV_per_angstrom": 0.462, "dopants": {"Lu": {"effective_coordination_number": 4.58, "oxygen_bond_angstrom": 2.157, "share_of_its_oxygens_on_Si": 0.47, "share_of_its_oxygens_on_Hf": 0.6}, "Tl": {"effective_coordination_number": 3.66, "oxygen_bond_angstrom": 2.675, "share_of_its_oxygens_on_Si": 0.29, "share_of_its_oxygens_on_Hf": 0.79}}, "Si_O_Si_bridges": 44, "oxygens_on_one_Si": 8, "O_O_bonds": 0}, "structure_from_the_learned_potentials": {"cell_angstrom": [10.5, 10.5, 29.0], "elements": "Si O O O O O O O O O Si O Si O O Si Si Si O O O O Si O O O O O Si O O Si O O O Si Si O O O O O O O O Si O Si O O Si Si Si O Si Si Si Si O O Si O O Si O O O Si O O Si O O O Hf Hf Hf O O Hf Hf O O O O Hf O O O Hf O O Hf O O O Hf O O Hf Hf Hf O Hf O O O O Hf O Hf O O O Hf Hf O O O O Hf O Hf O Hf O O O O Hf O O O O O O O Hf O O O O Hf Hf O O O O Tl Tl Tl Lu Lu Lu O O O Lu Tl O", "tags": "1011111110001011000010010010010011111100010010001011111110001100110001112112111111112222111212121212212112212222211121222121221212221121112112221111111111111111", "positions_angstrom": [[6.839, 4.299, 11.614], [1.604, 3.578, 8.564], [9.019, 1.685, 9.463], [2.112, 0.726, 12.337], [7.693, 5.629, 11.969], [8.18, 9.738, 9.813], [9.993, 1.374, 11.911], [5.947, 4.628, 10.27], [5.614, 9.265, 10.38], [5.848, 6.997, 8.927], [1.526, 3.075, 7.031], [8.261, 9.441, 5.3], [9.303, 2.424, 10.842], [1.726, 1.472, 6.966], [9.856, 6.947, 11.876], [0.608, 7.905, 11.604], [8.939, 3.014, 5.946], [4.393, 4.19, 6.973], [9.164, 0.213, 7.423], [5.529, 4.785, 5.914], [4.088, 0.894, 10.479], [5.599, 0.946, 6.128], [9.341, 0.075, 5.805], [0.288, 9.379, 12.355], [7.541, 5.536, 7.484], [2.897, 3.779, 6.367], [3.181, 5.12, 12.961], [0.413, 10.182, 5.543], [8.28, 0.438, 8.743], [1.993, 7.328, 12.182], [4.138, 5.215, 8.206], [7.196, 8.347, 5.932], [1.733, 5.295, 10.634], [7.544, 8.222, 11.77], [0.93, 0.174, 10.061], [0.704, 0.337, 11.657], [1.54, 9.325, 9.367], [6.126, 3.849, 12.969], [1.435, 9.415, 7.783], [3.192, 10.084, 5.895], [8.231, 4.339, 5.242], [6.018, 0.579, 15.201], [5.116, 2.912, 7.669], [6.744, 0.899, 8.458], [8.385, 6.756, 9.681], [7.1, 5.345, 5.924], [7.702, 2.66, 6.97], [7.386, 6.855, 8.428], [3.031, 9.085, 9.928], [7.171, 6.848, 5.244], [1.445, 3.79, 10.152], [4.968, 5.752, 9.527], [3.323, 1.669, 11.693], [7.934, 3.068, 11.43], [4.359, 9.996, 9.719], [8.348, 6.922, 11.286], [7.069, 9.581, 11.017], [1.708, 10.411, 6.527], [7.702, 8.119, 7.461], [9.097, 1.572, 5.154], [6.604, 4.49, 16.32], [3.091, 0.148, 17.925], [4.488, 10.1, 8.124], [6.295, 1.896, 7.267], [0.661, 8.13, 10.002], [10.4, 3.565, 10.594], [5.653, 8.899, 5.95], [4.717, 10.113, 6.515], [10.487, 3.394, 6.457], [2.488, 2.859, 10.959], [2.787, 5.961, 11.683], [4.048, 6.34, 10.713], [4.673, 5.899, 23.846], [1.158, 5.827, 20.199], [4.493, 6.46, 17.498], [6.112, 9.402, 22.319], [7.798, 1.277, 16.412], [4.303, 2.048, 12.883], [1.002, 7.963, 18.123], [7.007, 0.593, 19.598], [2.163, 7.506, 19.728], [3.524, 9.992, 15.467], [6.374, 2.423, 20.234], [9.566, 2.436, 16.502], [2.231, 5.901, 23.794], [0.861, 2.401, 22.314], [9.924, 9.4, 23.845], [4.997, 0.652, 22.028], [6.182, 7.52, 17.825], [4.467, 0.945, 16.497], [8.534, 9.608, 19.558], [10.246, 7.651, 22.031], [2.508, 8.919, 16.829], [4.998, 7.65, 22.032], [0.678, 9.503, 16.123], [10.247, 4.152, 22.03], [9.985, 9.378, 18.123], [2.231, 2.401, 23.787], [6.077, 9.337, 20.176], [8.777, 4.149, 23.423], [6.114, 2.4, 22.324], [7.245, 4.151, 19.656], [9.924, 5.9, 23.845], [7.303, 7.831, 19.594], [1.362, 9.369, 20.215], [4.997, 4.149, 22.031], [2.273, 0.648, 21.832], [8.818, 7.514, 18.214], [0.862, 5.902, 22.32], [2.231, 9.404, 23.792], [3.525, 4.148, 23.42], [7.482, 2.403, 23.802], [7.525, 4.146, 21.838], [8.513, 0.942, 14.491], [2.371, 4.015, 19.649], [10.14, 2.597, 18.406], [7.525, 0.656, 21.839], [9.084, 4.18, 19.092], [7.524, 7.65, 21.838], [4.672, 9.4, 23.843], [3.525, 0.649, 23.417], [8.346, 1.578, 18.5], [6.111, 5.899, 22.321], [6.79, 3.024, 15.642], [3.526, 7.649, 23.421], [7.482, 9.404, 23.792], [3.419, 2.347, 19.616], [2.275, 4.152, 21.833], [6.095, 0.761, 17.778], [8.776, 7.65, 23.422], [9.925, 2.399, 23.843], [10.246, 0.65, 22.028], [0.452, 0.65, 18.434], [3.281, 7.197, 16.122], [4.672, 2.398, 23.846], [3.743, 2.595, 15.768], [0.898, 2.424, 20.213], [2.146, 0.791, 19.635], [7.482, 5.902, 23.794], [3.61, 8.096, 18.495], [8.581, 9.785, 16.641], [2.274, 7.65, 21.837], [0.862, 9.401, 22.318], [8.777, 0.65, 23.422], [8.935, 7.774, 14.621], [5.218, 5.239, 15.791], [7.827, 5.488, 16.007], [1.321, 3.694, 17.976], [9.528, 5.353, 14.169], [4.488, 8.943, 13.625], [0.12, 5.721, 17.201], [6.698, 1.658, 13.512], [4.334, 3.925, 14.216], [7.8, 7.58, 16.371], [3.484, 5.572, 18.97], [6.575, 5.979, 20.186], [6.285, 4.411, 17.912], [9.695, 9.657, 14.639], [1.102, 2.2, 15.168], [6.977, 0.304, 11.994]]}, "structure_after_r2SCAN": {"cell_angstrom": [10.5, 10.5, 29.0], "elements": "Si O O O O O O O O O Si O Si O O Si Si Si O O O O Si O O O O O Si O O Si O O O Si Si O O O O O O O O Si O Si O O Si Si Si O Si Si Si Si O O Si O O Si O O O Si O O Si O O O Hf Hf Hf O O Hf Hf O O O O Hf O O O Hf O O Hf O O O Hf O O Hf Hf Hf O Hf O O O O Hf O Hf O O O Hf Hf O O O O Hf O Hf O Hf O O O O Hf O O O O O O O Hf O O O O Hf Hf O O O O Tl Tl Tl Lu Lu Lu O O O Lu Tl O", "tags": "1011111110001011000010010010010011111100010010001011111110001100110001112112111111112222111212121212212112212222211121222121221212221121112112221111111111111111", "positions_angstrom": [[6.795, 4.306, 11.556], [1.604, 3.578, 8.564], [9.018, 1.676, 9.461], [2.081, 0.754, 12.311], [7.724, 5.569, 11.888], [8.161, 9.69, 9.752], [9.987, 1.433, 11.905], [5.895, 4.625, 10.229], [5.564, 9.316, 10.389], [5.848, 6.997, 8.927], [1.526, 3.075, 7.031], [8.261, 9.441, 5.3], [9.258, 2.447, 10.831], [1.726, 1.472, 6.966], [9.834, 6.968, 11.927], [0.538, 7.97, 11.619], [8.939, 3.014, 5.946], [4.393, 4.19, 6.973], [9.164, 0.213, 7.423], [5.529, 4.785, 5.914], [4.019, 0.959, 10.422], [5.599, 0.946, 6.128], [9.341, 0.075, 5.805], [0.216, 9.445, 12.322], [7.541, 5.536, 7.484], [2.897, 3.779, 6.367], [3.127, 5.205, 12.903], [0.413, 10.182, 5.543], [8.28, 0.438, 8.743], [1.949, 7.391, 12.151], [4.138, 5.215, 8.206], [7.196, 8.347, 5.932], [1.671, 5.353, 10.572], [7.448, 8.114, 11.671], [0.899, 0.218, 10.027], [0.68, 0.371, 11.628], [1.496, 9.344, 9.374], [6.082, 3.931, 12.928], [1.435, 9.415, 7.783], [3.192, 10.084, 5.895], [8.231, 4.339, 5.242], [5.78, 1.139, 15.145], [5.116, 2.912, 7.669], [6.744, 0.899, 8.458], [8.429, 6.723, 9.643], [7.1, 5.345, 5.924], [7.702, 2.66, 6.97], [7.386, 6.855, 8.428], [2.989, 9.11, 9.928], [7.171, 6.848, 5.244], [1.367, 3.838, 10.136], [4.941, 5.776, 9.518], [3.247, 1.72, 11.65], [7.823, 3.016, 11.356], [4.311, 10.028, 9.722], [8.369, 6.88, 11.255], [7.06, 9.51, 10.966], [1.708, 10.411, 6.527], [7.702, 8.119, 7.461], [9.097, 1.572, 5.154], [6.03, 5.143, 16.365], [2.606, 0.699, 17.818], [4.488, 10.1, 8.124], [6.295, 1.896, 7.267], [0.599, 8.165, 10.006], [10.309, 3.63, 10.545], [5.653, 8.899, 5.95], [4.717, 10.113, 6.515], [10.487, 3.394, 6.457], [2.385, 2.914, 10.965], [2.72, 6.025, 11.615], [4.0, 6.385, 10.669], [4.06, 6.538, 23.742], [0.537, 6.473, 20.11], [4.035, 6.965, 17.592], [5.498, 10.041, 22.215], [7.394, 1.891, 16.323], [4.252, 2.164, 12.789], [0.518, 8.557, 18.034], [6.539, 1.217, 19.534], [1.624, 8.085, 19.654], [3.417, 10.142, 15.465], [5.806, 3.04, 20.113], [9.008, 3.252, 16.376], [1.618, 6.54, 23.691], [0.248, 3.04, 22.21], [9.31, 10.04, 23.742], [4.384, 1.291, 21.924], [5.69, 8.141, 17.733], [4.138, 1.251, 16.391], [8.061, 10.223, 19.556], [9.632, 8.29, 21.927], [2.091, 9.435, 16.767], [4.385, 8.289, 21.929], [0.39, 10.075, 15.91], [9.634, 4.791, 21.926], [9.53, 10.006, 18.188], [1.618, 3.04, 23.683], [5.567, 9.975, 20.079], [8.164, 4.788, 23.319], [5.501, 3.04, 22.22], [6.61, 4.814, 19.61], [9.31, 6.539, 23.742], [6.789, 8.459, 19.515], [0.676, 10.008, 20.053], [4.384, 4.788, 21.928], [1.66, 1.287, 21.728], [8.353, 8.152, 18.188], [0.249, 6.54, 22.216], [1.618, 10.043, 23.689], [2.912, 4.787, 23.316], [6.869, 3.042, 23.698], [6.912, 4.785, 21.735], [8.24, 1.558, 14.443], [1.755, 4.651, 19.593], [9.572, 3.336, 18.272], [6.912, 1.295, 21.735], [8.399, 4.823, 18.978], [6.911, 8.289, 21.734], [4.059, 10.039, 23.739], [2.912, 1.288, 23.314], [7.904, 2.142, 18.414], [5.498, 6.538, 22.218], [6.186, 3.629, 15.834], [2.913, 8.288, 23.317], [6.868, 10.043, 23.689], [2.809, 2.989, 19.512], [1.662, 4.791, 21.73], [5.674, 1.239, 17.714], [8.163, 8.289, 23.318], [9.312, 3.038, 23.739], [9.632, 1.289, 21.924], [-0.013, 1.363, 18.183], [2.719, 7.553, 16.165], [4.059, 3.037, 23.742], [3.296, 2.847, 15.639], [0.284, 3.056, 20.096], [1.591, 1.431, 19.485], [6.869, 6.541, 23.691], [3.144, 8.646, 18.483], [8.254, 10.403, 16.593], [1.661, 8.289, 21.733], [0.249, 10.04, 22.214], [8.164, 1.289, 23.318], [8.48, 8.336, 14.586], [4.707, 5.812, 15.64], [7.312, 6.063, 16.091], [0.75, 4.447, 17.887], [8.849, 5.014, 14.423], [4.009, 8.05, 14.076], [-0.209, 6.482, 16.886], [6.464, 1.714, 13.229], [4.264, 4.035, 14.222], [7.374, 8.209, 16.311], [2.924, 6.21, 19.069], [5.945, 6.651, 20.107], [5.516, 5.229, 17.916], [9.302, 10.154, 14.551], [0.804, 2.402, 15.292], [7.138, 0.221, 11.97]]}, "run_times": ["melt and quench of 2 cells with the learned potential PET-MAD, 64 runs (160 atoms): 1,968 to 5,215 s each on 4 vCPUs (AMD EPYC, Intel Xeon).", "r²SCAN relaxation, 125 runs (160 atoms): 128 to 1,288 s each on 16 vCPUs (AMD EPYC, Intel Xeon).", "HSE06 single point, 4 runs (160 atoms): 514 to 918 s each on 16 vCPUs (AMD EPYC, Intel Xeon)."]}